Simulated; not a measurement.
{"formula": "CeVOTe2", "space_group": "C2/m", "property": "magnetic ground state among collinear orders", "method": {"name": "r²SCAN", "program": "dft", "known_error": "On compounds of Ce, Yb and the actinides in our tests, it told rightly whether a magnet has a net moment or is an antiferromagnet in 29 of 41, and gave moments to 30 of 43 that have no magnetic order. Its competing phases and elements may have used any of our builds. Put on one zero, their energies agreed within 0.13 meV per atom in nine of ten, but about one magnetic run in fifty ended in another state."}, "notes": ["The moments are spins alone, and a site's is that within a sphere whose radius is about 0.4 of its atom's shortest bond.", "A label such as V1 counts that element's sites, in the structure's order.", "The values with spin–orbit coupling rest on a further run, with no atom moved and the spins started along c. All the others leave it out. A small change in Ce's spin doesn't show that the coupling matters little.", "The polarisation is averaged over about 0.1 eV.", "Moments that are too large can reverse the polarisation's sign, as they do in iron.", "r²SCAN leaves the 4f electron of trivalent Ce at the Fermi level, which can make an insulator a metal. A partly filled 4f shell has several states in r²SCAN, and a calculation can end in one that is up to 0.1 eV per atom above the lowest.", "In our tests r²SCAN made most magnetic metals' net moments too large, a few by over half. A weak moment can be several times too large, and even a large one may not be real.", "The moment on Ce is the spin alone, without the orbital moment, which opposes the spin and is usually larger."], "caution": "Some of these results are doubtful; see the notes after them.", "values": {"magnetic_order": "ferromagnetic", "kind_of_order_is_decided_in_this_method": true, "net_moment_μB_per_formula_unit": 3.14, "magnetisation_T": 0.32, "site_moments_μB": {"Ce": 0.8, "V1": 2.17, "V2": 1.97, "Te1": -0.07, "Te2": -0.14}, "spin_polarisation_at_fermi_level_percent": 87, "with_spin_orbit": {"sizes_of_spin_moments_μB": {"Ce": 0.79, "V": {"from": 1.98, "to": 2.19}}, "net_spin_moment_μB_per_formula_unit": 3.17}, "without_it_on_the_same_k_points": {"sizes_of_spin_moments_μB": {"Ce": 0.8, "V": {"from": 1.97, "to": 2.17}}, "net_spin_moment_μB_per_formula_unit": 3.14}, "list_of_orders": [{"order": "parallel spins", "energy_meV_per_magnetic_atom": 0}, {"order": "spins opposed in none of the V1–V1 pairs at 4.05 Å, none of the V1–V2 pairs at 5.06 Å, all of the V1–V1 pairs at 6.36 Å and all of the Ce–V2 pairs at 3.64 Å", "energy_meV_per_magnetic_atom": 15.4}, {"order": "spins opposed in none of the V1–V1 pairs at 4.05 Å, none of the V1–V2 pairs at 5.06 Å, all of the V1–V1 pairs at 6.36 Å and none of the Ce–V2 pairs at 3.64 Å", "energy_meV_per_magnetic_atom": 21}, {"order": "Ce opposed to V (spins opposed in none of the V1–V1 pairs at 4.05 Å, none of the V1–V2 pairs at 5.06 Å, none of the V1–V1 pairs at 6.36 Å and all of the Ce–V2 pairs at 3.64 Å)", "energy_meV_per_magnetic_atom": 29}, {"order": "spins opposed in all of the V1–V1 pairs at 4.05 Å, half of the V1–V2 pairs at 5.06 Å, half of the V1–V1 pairs at 6.36 Å and none of the Ce–V2 pairs at 3.64 Å", "energy_meV_per_magnetic_atom": 38}]}, "structure": {"cell": {"a": 12.066, "b": 4.053, "c": 9.271, "beta": 93.82}, "sites": [["Ce", "4i", 0.2175, 0, 0.3373], ["V", "2a", 0, 0, 0], ["V", "2d", 0, 0.5, 0.5], ["O", "4i", 0.3308, 0, 0.55], ["Te", "4i", 0.0588, 0, 0.7058], ["Te", "4i", 0.3552, 0, 0.9373]], "relaxed_in": "r²SCAN", "starting_structure": "a calculated one, made by putting other elements into a structure from the Materials Project or the Crystallography Open Database and relaxing it with the learned potential PET-OMat"}, "ground_state": {"method": "r²SCAN", "program": "dft", "energy_above_hull_meV_per_atom": 44}, "notes_on_the_results": {"notes": ["By their coarse meshes of k-points, the list's energies can be several meV off.", "This is the lowest state found from 14 collinear starts. The list's distances and energies, per Ce or V atom, are from rougher runs with fewer k-points, on the structure relaxed from parallel spins. With the two compared states relaxed and with the full k-points, the best other state lies 13.1 meV per Ce or V atom higher. The list leaves out further states, from +25 up."]}}